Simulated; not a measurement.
{"formula": "Na2Mn2Br7", "space_group": "C2/m", "property": "refractive index and optical absorption", "method": {"name": "r²SCAN+U+rVV10 by independent particles, moved to HSE06's gap, without excitons, local fields, phonons or spin–orbit coupling", "program": "dft", "known_error": "We have no test on magnets, and in our tests on 54 other crystals with direct gaps over 1.2 eV, it missed the refractive index measured below the gap by 3% on average."}, "notes": ["HSE06 can hold up moments and open a false gap in a compound that is really a metal, as many with one d electron or a mixed valence are.", "The onsets share the error of HSE06's gap. We have no test on such magnets, and in our tests on 44 magnetic insulators of 3d metals HSE06 missed the measured gap by 0.7 eV on average.", "Coordinates of k are in the reciprocal axes of the conventional cell.", "The remaining notes are on the crystal's structure and ground state.", "In our tests on five chlorides and bromides, the gap in r²SCAN with a U was up to 1.5 eV too narrow.", "r²SCAN+U+rVV10 can choose the wrong magnetic order, or give one to a crystal that really has none."], "caution": "Some of these results are doubtful; see the notes after them.", "values": {"refractive_index_at_long_wavelengths": 2.38, "electronic_permittivity": 5.92, "refractive_index_at_589_nm": 1.43, "refractive_index_at_589_nm_by_polarisation": {"at 22° from a": 1.08, "along b": 1.6, "at 27° from c": 1.6}, "birefringence_at_long_wavelengths": 1.172, "birefringence_at_589_nm": 0.523, "abbe_number": null, "onset_of_direct_absorption_at_1_per_μm_eV": 0.9, "onset_above_band_gap_eV": 0.14, "onset_of_direct_absorption_at_10_per_μm_eV": 1.11, "direct_absorption_at_589_nm_per_μm": 17, "efficiency_of_an_ideal_solar_cell_0.5_μm_thick_by_direct_absorption_percent": 22.5}, "structure": {"cell": {"a": 8.273, "b": 12.295, "c": 6.912, "beta": 94.65}, "sites": [["Na", "4g", 0, 0.3007, 0], ["Mn", "4i", 0.2831, 0, 0.3767], ["Br", "2c", 0, 0, 0.5], ["Br", "4i", 0.4172, 0, 0.7338], ["Br", "8j", 0.2392, 0.1854, 0.2463]], "relaxed_in": "r²SCAN+U+rVV10 (U = 1.7 eV on Mn)", "starting_structure": "a calculated one from the Alexandria database"}, "ground_state": {"method": "r²SCAN+U+rVV10", "program": "dft", "energy_above_hull_meV_per_atom": 115, "magnetic_order": "ferromagnetic", "kind_of_order_is_decided_in_this_method": false}, "notes_on_the_results": {"notes": ["Every transition is moved up by 0.46 eV, which makes the least direct gap 0.90 eV, as in HSE06. The band gap in HSE06 is 0.76 eV, and without phonons nothing is absorbed between the two.", "The transition across r²SCAN+U+rVV10's least direct gap, at a point near k = (0.18, 1, 0.1), is weak: its Kane energy 2|p|²/m is 0.45 eV, as a mean over polarisations. No transition at that point up to 3.0 eV higher has a mean Kane energy of 1 eV.", "Some polarisation reaches 1 per μm at 0.90 eV, and at 1.10 eV all of them do, a spread of 0.20 eV. The first polarisation lies at 34° from c and the last along b, 90° apart.", "Up to 8 eV, the mean ε₂, smoothed by 0.1 eV, has peaks of 9.8 at 1.3 eV, 1.9 at 5.3 eV and 1.6 at 6.0 eV.", "Light of 589 nm lies above the direct gap, so the index there is the real part of a complex one, which we haven't tested and which can change fast with the wavelength. The mean index doesn't rise from 656 nm to 486, where it is 1.58 and 1.31, so it has no Abbe number.", "The mean indices, the absorption, its onsets and the efficiency are from n and k averaged over the three principal polarisations, whose permittivities are the eigenvalues of the complex tensor. The electronic permittivity is the mean of those eigenvalues in the static limit, and so needn't be the mean index squared. At 589 nm the three polarisations have indices of 1.08, 1.60 and 1.60, and coefficients 4πk/λ of 41, 1.0 and 8.6 per μm. The onsets that are given for single polarisations are for linear ones, which needn't be these. Where the polarisations differ much, a real film or powder can be far from their mean, depending on its grains' size and orientation. Strong transitions at lower photon energies push at least one polarisation's ε₁ near or below zero there. Local fields and those transitions' lifetimes would move and weaken that resonance, so the values at this wavelength are only rough.", "Sunlight (AM1.5G) offers 57.1 mA/cm² above the band gap of 0.76 eV, of which a film 500 nm thick on a mirror, with no reflection at its front, absorbs 51.3 by direct transitions. With only the radiative loss of a perfect absorber with that gap, a film's efficiency would be 22.5%. That is as uncertain as the absorption near the edge.", "The shift exceeds the gap that it corrects, so the strength of the absorption near the edge is uncertain. Where that absorption is strong, the index is uncertain too, even at long wavelengths. In a magnet one shift for all transitions is crude, and those within an ion's own shell, which colour many such crystals, are missing.", "The remaining notes are on the crystal's structure and ground state.", "The magnetic order is undecided, since the lowest states are too close to rank with confidence.", "The gap depends on the order: in r²SCAN+U+rVV10 and on the same k-points, another state, with opposed spins and no net moment, has a gap that is 0.24 eV wider."]}, "run_times": {"this_property": ["HSE06 single point with band energies, 2 runs (11 atoms, 3×3×3 k-mesh, bands at 7 k-points, spin-polarised): 37 to 42 s each on 16 vCPUs (Intel Xeon).", "PBEsol+U single point, 2 runs (11 atoms, 8 k-points, spin-polarised): 6 to 20 s each on 4 vCPUs (Intel Xeon).", "PBEsol+U search for the lowest filling of the orbitals (11 atoms, 8 k-points, spin-polarised, light settings): 20 s on 4 vCPUs (Intel Xeon).", "r²SCAN+U+rVV10 single point with independent-particle optics (11 atoms, 160 k-points, 40-point k-mesh for the optics, 124 bands, k·p interpolation between the k-points, spin-polarised): 66 s on 16 vCPUs (Intel Xeon).", "r²SCAN+U+rVV10 single point with independent-particle optics (11 atoms, 160 k-points, 1 k-point for the optics, 25 empty bands, spin-polarised): 60 s on 16 vCPUs (Intel Xeon).", "Together these used 58 vCPU-minutes."]}}